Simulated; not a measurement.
{"property": "hyperfine couplings of a paramagnetic defect, as ESR and ENDOR would see them", "host": "α-Al₂O₃", "formula": "Al2O3", "defect": "Cl on a site of O next to Y on a site of Al", "symbol": "Cl_O–Y_Al", "charge": 0, "spin_S": "1/2", "method": "Every coupling is calculated by DFT, and not measured, in the plane-wave PAW program VASP 6.6.1 (a patched build), with the tensors as in Szász, Hornos, Marsman and Gali (Phys. Rev. B 88, 075202). Each is under its method's name: the screened hybrid HSE06; DD-PBE0, an unscreened hybrid with a share of 1/ε∞ = 0.322 of exact exchange (with ε∞ from r²SCAN in our DFT code); the meta-GGA r²SCAN; or the GGA PBEsol. With less exact exchange a trapped carrier tends to spread further. The cell has 190 sites, on r²SCAN's lattice from our DFT code, with the Γ point alone, a cutoff of 400 eV and the PAW files Al_GW, Cl_GW, O and Y_sv. The starting structure and the spin came from an earlier search over sites, shapes and spins, in r²SCAN and HSE06 in our DFT code. HSE06 relaxed it at that spin, aiming at forces under 0.05 eV/Å. Each method was then made self-consistent at that one structure and spin, from HSE06's orbitals. The contact term includes VASP's perturbative term for the core's polarisation at O, which VASP finds with a GGA's potential in every method. It leaves out the frozen core's polarisation at Al, Cl and Y. The calculation is scalar-relativistic, with no spin–orbit coupling, and so has no g shift and no orbital term. It has no vibrations either. Nuclear spins, moments and abundances are from EasySpin's table, after Stone (IAEA INDC(NDS)-0658 and 0650).", "lab_check": "Couplings of a host's own d metal, or of a guest like it, with spin in its d shell are hardly checked, and may be as poor as those of other transition metals. For transition-metal guests' own nuclei, the method missed its check against 28 measured couplings: HSE06's median error in a coupling's size was 39%, with 8 within 30%. DD-PBE0's was 39%, r²SCAN's 51% and PBEsol's 48%. Even the 16 d³ and d⁵ ions of V to Fe, which have little orbital moment, were all too small in size in HSE06, by 30 to 57%. The 5 d⁷ and d⁸ ions of Co, Ni and Cu, whose orbital term is left out, were all too large, by 15 to 216%. For nuclei other than transition-metal guests' own, the method passed its check against 73 measured couplings of 45 centres: HSE06's median error in a coupling's size was 7%, with 65 within 30%. DD-PBE0's was 7%, r²SCAN's 10% and PBEsol's 19%. HSE06's median error in 16 measured quadrupole couplings' sizes was 8%, and 58 of 71 centres had the point group of their source's model. Signs weren't checked, and many of the measured values were read from abstracts or from others' tables. Another 8 measured centres have no finished calculation.", "known_error": "In tests in HSE06 on a few centres, the largest coupling of the atom with the most spin changed by up to 7% in a cell twice as large (5 centres, in SiC, AlN, Si₃N₄ and HfO₂), by up to 3% with a higher cutoff and finer grids (9 centres), and by under 1% when relaxed further (10). In the first two of those tests, weaker couplings changed by up to 11% and 6%. All of those were at the Γ point. For five more centres in smaller cells of InGaZnO₄, In₂O₃ and ZnO, three of them at a mean-value point, the higher cutoff and finer grids changed none by over 4%. In narrower gaps the spin reaches further, and the errors are larger: for Se⁺ in Si, in PBEsol, 512 sites on a mesh changed the nearest Si's coupling by about 20%, and a weaker one by over a factor of two. Each PAW file was tested on a few small radicals or free ions, against all-electron X2C in PySCF in the same functional, with the coupling's operator by our own code. Each isotope below has VASP's error in a for the worst test with s-like spin, and for the worst with pure p or d spin, whose a comes from polarisation alone, where there was such a test. Those errors are percentages of the all-electron HSE06 value, and a positive one lies on the side away from zero. With p or d spin, much of r²SCAN's and PBEsol's difference from HSE06 in a is this error in the core's treatment, so b and the atoms' spins compare the functionals more fairly. The field gradients weren't tested in that way. Quadrupole couplings of B, Zn, Ga, Ge and In may be somewhat off. Searching 61 defects again, with three times the random moves, found a lower state at 7 of their 183 stable charges (4%).", "definitions": "Couplings are for H = S·A·I, with the state's whole spin S, and include the sign of the isotope's magnetic moment. The isotropic part a is the contact term. The axial part b is half of the dipolar principal value of largest size, so an axial tensor has a + 2b along its axis and a − b across it. At g = 2, 28.0 MHz splits a line by 1 mT. Vzz is the electric field gradient's principal value of largest size, and η is |Vxx − Vyy|/|Vzz|. In the methods other than HSE06, b and Vzz are from the principal values whose axes lie nearest to HSE06's. An atom's spin is the net spin, in electrons, of all the space that is nearer to it than to any other atom, so a vacancy's is shared among its neighbours. The parts by angular momentum are those within its PAW sphere, which misses much of a diffuse orbital and can take in some of a neighbour's. Places are in Å from the defect's middle. They and the axes are in the Cartesian frame of the primitive cell below. A small v is a vacancy.", "notes": ["In the search this charge was never the lowest, at any Fermi level in the gap, so it would be seen only out of equilibrium, as after light or irradiation.", "Spin lies in the d shell of Y. Except in high-spin d⁵ and octahedral d³, the missing orbital term can change its couplings by up to a factor of three, or even their sign.", "The quadrupole coupling of Al may be somewhat too small, through its PAW file."], "structure_in_HSE06": {"in_words": "One Cl lies on a 4-fold site of O, with 3 Al at 2.12 to 2.24 Å, 1 Y at 2.44 Å and 5 O at 2.68 to 2.75 Å. One Y lies 0.43 Å from a 6-fold site of Al, with 8 O at 2.09 to 3.07 Å and 1 Cl at 2.44 Å. Those two atoms are 2.44 Å apart.", "atoms_as_element_x_y_z_spin": ["Cl -0.46 -0.70 0.89 0.09", "Y 0.46 0.70 -0.89 0.49", "O 1.48 2.47 -1.33 0.05", "O 1.23 -1.16 -1.46 0.04", "Al -2.35 -0.67 1.84 0.04", "O -1.64 0.85 -1.35 0.05", "Al 0.47 -2.33 -0.18 0.01", "Al 0.38 0.87 2.25 0.00", "O 1.89 0.84 0.98 0.04", "O -0.44 2.04 0.94 0.01"]}, "spin_on_all_atoms_by_element": {"HSE06": {"Al": 0.11, "Cl": 0.09, "O": 0.31, "Y": 0.49}, "DD-PBE0": {"Al": 0.1, "Cl": 0.09, "O": 0.3, "Y": 0.51}, "r²SCAN": {"Al": 0.14, "Cl": 0.08, "O": 0.34, "Y": 0.43}, "PBEsol": {"Al": 0.26, "Cl": 0.05, "O": 0.45, "Y": 0.25}}, "isotopes": {"⁸⁹Y": {"I": "1/2", "γ/2π_MHz/T": -2.095, "natural_abundance_percent": 100.0, "tests_on_radicals": {"with pure d spin": "none", "with s-like spin": {"all_electron_a_in_HSE06_MHz": -782, "VASP's_error_percent": {"HSE06": 3, "r²SCAN": 4, "PBEsol": 3}}, "VASP's_error_in_b_in_HSE06_percent": 8}}, "³⁵Cl": {"I": "3/2", "γ/2π_MHz/T": 4.177, "Q_barn": -0.0817, "natural_abundance_percent": 75.78, "tests_on_radicals": {"with s-like spin": {"all_electron_a_in_HSE06_MHz": 75.1, "VASP's_error_percent": {"HSE06": 2, "r²SCAN": -10, "PBEsol": 9}}, "with pure p spin": {"all_electron_a_in_HSE06_MHz": -17.0, "VASP's_error_percent": {"HSE06": -28, "r²SCAN": 82, "PBEsol": -97}}, "VASP's_error_in_b_in_HSE06_percent": 0}}, "²⁷Al": {"I": "5/2", "γ/2π_MHz/T": 11.103, "Q_barn": 0.1466, "natural_abundance_percent": 100.0, "tests_on_radicals": {"with s-like spin": {"all_electron_a_in_HSE06_MHz": 640, "VASP's_error_percent": {"HSE06": -1, "r²SCAN": -5, "PBEsol": 0}}, "with pure p spin": {"all_electron_a_in_HSE06_MHz": -118, "VASP's_error_percent": {"HSE06": 4, "r²SCAN": 11, "PBEsol": -4}}, "VASP's_error_in_b_in_HSE06_percent": 0}}, "¹⁷O": {"I": "5/2", "γ/2π_MHz/T": -5.774, "Q_barn": -0.0256, "natural_abundance_percent": 0.038, "tests_on_radicals": {"with s-like spin": {"all_electron_a_in_HSE06_MHz": -275, "VASP's_error_percent": {"HSE06": 3, "r²SCAN": 15, "PBEsol": 6}}, "with pure p spin": {"all_electron_a_in_HSE06_MHz": -58.8, "VASP's_error_percent": {"HSE06": 5, "r²SCAN": 69, "PBEsol": 19}}, "VASP's_error_in_b_in_HSE06_percent": 2}}}, "about_the_shells": "No symmetry was imposed on the runs. The approximate point group has those of the crystal's operations that keep the nearby atoms within 0.07 Å (0.2 Å in a flexible network, if its bonds match), and the main spins and their couplings within 15%, in HSE06 or on a mesh if one was run. Spins and tensors are averaged over it, since the supercell and its k-point often have less symmetry than the defect. Where they split like nuclei by more than that, the group found is too low. A shell is the nuclei of one element that lie about as far from the defect's middle and whose principal values match within about 5% of the largest, by symmetry or by chance. Its values are their mean, and its place, neighbours and axis are those of one of them. Only the defect's own atoms, those with the most spin and the most strongly coupled are given, and none that lies nearly as close to the defect's image in the next cell. The values are for one frozen structure, whose spin can be gathered on fewer atoms than ESR finds. A real centre that hops or tunnels between like distortions shows their average, and one on another of the host's sites may differ.", "approximate_point_group": "C1", "shells": [{"nucleus": "⁸⁹Y", "count": 1, "role": "the defect's own and the one with the most spin in HSE06", "place_Å": "0.46 0.70 -0.89", "neighbours": "8 O at 2.09 to 3.07 Å and 1 Cl at 2.44 Å", "spin_on_each_atom": {"HSE06": 0.492, "DD-PBE0": 0.513, "r²SCAN": 0.432, "PBEsol": 0.247}, "spin_in_its_sphere_in_HSE06": {"s": 0.01, "p": 0.024, "d": 0.539, "f": 0.005}, "isotropic_a_MHz": {"HSE06": 4.73, "DD-PBE0": 10.8, "r²SCAN": -1.57, "PBEsol": -32.4}, "axial_b_MHz": {"HSE06": 5.64, "DD-PBE0": 5.82, "r²SCAN": 3.88, "PBEsol": 3.32}, "principal_values_in_HSE06_MHz": [16.0, -4.86, 3.05], "axis_of_b_in_HSE06": "-0.23 0.62 0.75"}, {"nucleus": "³⁵Cl", "count": 1, "role": "the defect's own", "place_Å": "-0.46 -0.70 0.89", "from_the_nearest_atom_with_the_most_spin_Å": 2.44, "neighbours": "3 Al at 2.12 to 2.24 Å and 1 Y at 2.44 Å", "spin_on_each_atom": {"HSE06": 0.089, "DD-PBE0": 0.087, "r²SCAN": 0.084, "PBEsol": 0.048}, "spin_in_its_sphere_in_HSE06": {"s": 0.001, "p": -0.01, "d": 0.045}, "isotropic_a_MHz": {"HSE06": 10.8, "DD-PBE0": 5.69, "r²SCAN": 22.0, "PBEsol": 42.8}, "axial_b_MHz": {"HSE06": -1.13, "DD-PBE0": -1.13, "r²SCAN": -1.43, "PBEsol": -0.6}, "principal_values_in_HSE06_MHz": [12.2, 11.7, 8.56], "axis_of_b_in_HSE06": "0.81 0.32 -0.49", "quadrupole_coupling_eQVzz/h_MHz": {"HSE06": 17.8, "DD-PBE0": 17.9, "r²SCAN": 17.1, "PBEsol": 16.2}, "η_in_HSE06": 0.75}, {"nucleus": "²⁷Al", "count": 1, "place_Å": "-2.35 -0.67 1.84", "from_the_nearest_atom_with_the_most_spin_Å": 4.15, "neighbours": "5 O at 1.78 to 2.03 Å and 1 Cl at 2.12 Å", "spin_on_each_atom": {"HSE06": 0.037, "DD-PBE0": 0.034, "r²SCAN": 0.04, "PBEsol": 0.028}, "spin_in_its_sphere_in_HSE06": {"s": 0.017, "p": 0.012, "d": 0.003}, "isotropic_a_MHz": {"HSE06": 167, "DD-PBE0": 143, "r²SCAN": 194, "PBEsol": 163}, "axial_b_MHz": {"HSE06": 5.05, "DD-PBE0": 4.87, "r²SCAN": 4.91, "PBEsol": 2.54}, "principal_values_in_HSE06_MHz": [177, 162, 162], "axis_of_b_in_HSE06": "0.89 -0.01 -0.45", "quadrupole_coupling_eQVzz/h_MHz": {"HSE06": -7.21, "DD-PBE0": -7.21, "r²SCAN": -6.87, "PBEsol": -5.87}, "η_in_HSE06": 0.57}, {"nucleus": "¹⁷O", "count": 1, "place_Å": "-0.41 2.23 -3.48", "from_the_nearest_atom_with_the_most_spin_Å": 3.13, "neighbours": "4 Al at 1.86 to 1.99 Å", "spin_on_each_atom": {"HSE06": 0.042, "DD-PBE0": 0.041, "r²SCAN": 0.042, "PBEsol": 0.036}, "spin_in_its_sphere_in_HSE06": {"s": 0.005, "p": 0.009}, "isotropic_a_MHz": {"HSE06": -49.0, "DD-PBE0": -42.8, "r²SCAN": -62.0, "PBEsol": -73.7}, "core's_part_of_a_in_HSE06_MHz": 0.73, "axial_b_MHz": {"HSE06": -2.24, "DD-PBE0": -2.36, "r²SCAN": -2.28, "PBEsol": -1.32}, "principal_values_in_HSE06_MHz": [-53.5, -46.9, -46.6], "axis_of_b_in_HSE06": "0.40 -0.40 0.83", "quadrupole_coupling_eQVzz/h_MHz": {"HSE06": 2.14, "DD-PBE0": 2.16, "r²SCAN": 1.97, "PBEsol": 1.73}, "η_in_HSE06": 0.4}, {"nucleus": "²⁷Al", "count": 1, "place_Å": "2.76 2.17 0.05", "from_the_nearest_atom_with_the_most_spin_Å": 2.89, "neighbours": "6 O at 1.83 to 2.02 Å", "spin_on_each_atom": {"HSE06": 0.008, "DD-PBE0": 0.008, "r²SCAN": 0.008, "PBEsol": 0.009}, "spin_in_its_sphere_in_HSE06": {"s": 0.002, "d": 0.003}, "isotropic_a_MHz": {"HSE06": 19.5, "DD-PBE0": 14.4, "r²SCAN": 30.2, "PBEsol": 51.7}, "axial_b_MHz": {"HSE06": 0.4, "DD-PBE0": 0.43, "r²SCAN": 0.27, "PBEsol": 0.15}, "principal_values_in_HSE06_MHz": [20.3, 19.4, 18.8], "axis_of_b_in_HSE06": "0.71 0.62 0.32", "quadrupole_coupling_eQVzz/h_MHz": {"HSE06": -3.65, "DD-PBE0": -3.7, "r²SCAN": -3.5, "PBEsol": -3.45}, "η_in_HSE06": 0.96}, {"nucleus": "¹⁷O", "count": 1, "place_Å": "1.89 0.84 0.98", "from_the_nearest_atom_with_the_most_spin_Å": 2.35, "neighbours": "3 Al at 1.83 to 1.97 Å and 1 Y at 2.35 Å", "spin_on_each_atom": {"HSE06": 0.038, "DD-PBE0": 0.038, "r²SCAN": 0.036, "PBEsol": 0.026}, "spin_in_its_sphere_in_HSE06": {"s": 0.001, "p": 0.006}, "isotropic_a_MHz": {"HSE06": -13.6, "DD-PBE0": -10.9, "r²SCAN": -23.8, "PBEsol": -35.0}, "core's_part_of_a_in_HSE06_MHz": 0.92, "axial_b_MHz": {"HSE06": -2.17, "DD-PBE0": -2.26, "r²SCAN": -2.12, "PBEsol": -1.11}, "principal_values_in_HSE06_MHz": [-17.9, -11.4, -11.4], "axis_of_b_in_HSE06": "0.42 0.88 0.23", "quadrupole_coupling_eQVzz/h_MHz": {"HSE06": 2.94, "DD-PBE0": 2.98, "r²SCAN": 2.77, "PBEsol": 2.36}, "η_in_HSE06": 0.68}, {"nucleus": "¹⁷O", "count": 1, "place_Å": "-1.64 0.85 -1.35", "from_the_nearest_atom_with_the_most_spin_Å": 2.16, "neighbours": "3 Al at 1.80 to 1.91 Å and 1 Y at 2.16 Å", "spin_on_each_atom": {"HSE06": 0.054, "DD-PBE0": 0.056, "r²SCAN": 0.047, "PBEsol": 0.029}, "spin_in_its_sphere_in_HSE06": {"p": 0.012}, "isotropic_a_MHz": {"HSE06": -0.94, "DD-PBE0": -2.49, "r²SCAN": -2.96, "PBEsol": -3.14}, "core's_part_of_a_in_HSE06_MHz": 2.49, "axial_b_MHz": {"HSE06": -4.44, "DD-PBE0": -4.58, "r²SCAN": -3.8, "PBEsol": -2.3}, "principal_values_in_HSE06_MHz": [-9.82, 3.78, 3.24], "axis_of_b_in_HSE06": "-0.02 0.75 -0.66", "quadrupole_coupling_eQVzz/h_MHz": {"HSE06": -3.05, "DD-PBE0": -3.09, "r²SCAN": -2.91, "PBEsol": -2.56}, "η_in_HSE06": 0.92}, {"nucleus": "¹⁷O", "count": 1, "place_Å": "1.48 2.47 -1.33", "from_the_nearest_atom_with_the_most_spin_Å": 2.09, "neighbours": "3 Al at 1.79 to 1.90 Å and 1 Y at 2.09 Å", "spin_on_each_atom": {"HSE06": 0.05, "DD-PBE0": 0.052, "r²SCAN": 0.045, "PBEsol": 0.029}, "spin_in_its_sphere_in_HSE06": {"p": 0.011}, "isotropic_a_MHz": {"HSE06": 0.26, "DD-PBE0": 0.77, "r²SCAN": -6.12, "PBEsol": -9.52}, "core's_part_of_a_in_HSE06_MHz": 2.24, "axial_b_MHz": {"HSE06": -4.27, "DD-PBE0": -4.42, "r²SCAN": -3.67, "PBEsol": -2.26}, "principal_values_in_HSE06_MHz": [-8.28, 4.76, 4.3], "axis_of_b_in_HSE06": "0.71 -0.39 0.59", "quadrupole_coupling_eQVzz/h_MHz": {"HSE06": 3.24, "DD-PBE0": 3.3, "r²SCAN": 3.2, "PBEsol": 2.93}, "η_in_HSE06": 0.45}], "agreement_between_methods": {"about": "Each is against HSE06. The overlap is 1 − Σ|s − s′|/Σ(|s| + |s′|) over all atoms, and is 1 where their spins are the same. The counts and the mean are over the shells above that have a principal value of 5 MHz or more in HSE06, and the mean is of the changes' sizes, in the principal value whose axis lies nearest to that of HSE06's largest.", "DD-PBE0": {"overlap_of_the_atoms'_spins": 0.97, "shells_with_the_same_sign_of_a": "8 of 8", "same_strongest_shell": true, "mean_change_in_the_largest_principal_value_percent": 21}, "r²SCAN": {"overlap_of_the_atoms'_spins": 0.91, "shells_with_the_same_sign_of_a": "6 of 8", "same_strongest_shell": true, "mean_change_in_the_largest_principal_value_percent": 47}, "PBEsol": {"overlap_of_the_atoms'_spins": 0.61, "shells_with_the_same_sign_of_a": "6 of 8", "same_strongest_shell": true, "mean_change_in_the_largest_principal_value_percent": 115}}, "host_crystal": {"space_group": "R-3c", "primitive_cell_Å": ["-4.7596 0.0000 0.0000", "2.3798 -4.1219 0.0000", "-2.3798 1.3740 4.3321"], "supercell_matrix": [[-2, -3, -1], [0, 2, -1], [3, 0, -1]], "nearest_image_Å": 12.7}, "run_times": ["a rough start in PBEsol or PBEsol+U, an HSE06 relaxation, and the couplings in HSE06 and then in the three other methods, in VASP (190 atoms): 4,556 s on 16 vCPUs (Intel Xeon)."]}